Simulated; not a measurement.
{"formula": "ScCrS3", "space_group": "R-3", "property": "effective masses", "method": {"name": "r²SCAN without spin–orbit coupling or phonons, as the bare bands' conductivity masses, averaged over each edge's carriers at 300 K", "program": "The DFT code and BoltzTraP2 26.3.1", "known_error": "We have no test on magnets, whose masses depend strongly on the functional."}, "notes": ["A carrier's mass is the harmonic mean over directions.", "The distance to the next band is the least at one k-point, among the states within 0.1 eV of the edge.", "A density-of-states mass is that of one band with both spins which would hold as many carriers.", "The moments are held in their order, which a real crystal may have lost at 300 K. Another order, even of nearly the same energy, can halve or double a heavy mass.", "Coordinates of k are in the reciprocal axes of the conventional cell.", "The remaining notes are on the crystal's structure and ground state.", "r²SCAN can choose the wrong magnetic order, or give one to a crystal that really has none."], "caution": "Some of these results are doubtful; see the notes after them.", "values": {"electron_mass_mₑ": 1.3, "electron_masses_by_direction_mₑ": {"in the ab plane": 1.1, "along c": 1.9}, "electron_density_of_states_mass_mₑ": 2.4, "effective_density_of_conduction_states_at_300_K_per_cm3": 9.3e+19, "conduction_bottom_at": "zone-boundary point k = (0, 0.5, 1)", "distance_to_the_next_conduction_band_of_its_spin_eV": 0.02, "distance_to_the_conduction_bottom_of_the_other_spin_eV": 0.45, "hole_mass_mₑ": 1.3, "hole_masses_by_direction_mₑ": {"in the ab plane": 1.4, "along c": 1.3}, "hole_density_of_states_mass_mₑ": 3.4, "effective_density_of_valence_states_at_300_K_per_cm3": 1.6e+20, "valence_top_at": "near k = (0.17, 0.17, 0.5)", "distance_to_the_next_valence_band_of_its_spin_eV": 0.11, "distance_to_the_valence_top_of_the_other_spin_eV": 0.08}, "structure": {"cell": {"a": 6.248, "c": 16.925}, "sites": [["Sc", "6c", 0, 0, 0.1516], ["Cr", "6c", 0, 0, 0.3406], ["S", "18f", 0.0159, 0.3644, 0.921]], "relaxed_in": "r²SCAN", "starting_structure": "a calculated one from the Alexandria database"}, "ground_state": {"method": "r²SCAN", "program": "dft", "energy_above_hull_meV_per_atom": 61, "magnetic_order": "ferromagnetic", "kind_of_order_is_decided_in_this_method": false}, "notes_on_the_results": {"notes": ["HSE06 puts the valence top at Γ, so the holes' masses may differ from these.", "The remaining notes are on the crystal's structure and ground state.", "The magnetic order is undecided, since the lowest states are too close to rank with confidence.", "The gap depends on the order: in r²SCAN and on the same k-points, another state, with opposed spins and no net moment, has a gap that is 0.22 eV wider.", "Without a U, the gap in r²SCAN of a compound with moments on an open d shell can be several times too narrow."]}, "run_times": {"this_property": ["r²SCAN single point with band energies, 6 runs (10 atoms, 6×6×6 k-mesh, spin-polarised): from 8 s (bands at 2 k-points) to 30 s (bands at 320 k-points) on 16 vCPUs (AMD EPYC), summing to 1.9 min.", "BoltzTraP2, band interpolation and Boltzmann transport (10 atoms, 9 bands, 578 irreducible k-points): 9 s on 4 vCPUs (AMD EPYC).", "Together these used 31 vCPU-minutes."]}}